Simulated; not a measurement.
{"property": "core-level binding energies and their shifts (XPS)", "surface": "bare Ru(0001)", "species": "SiMe3(NHSiMe3) (hexamethyldisilazane), adsorbed whole. 2 of its H are each bonded to 1 Ru of the surface.", "structure_from": "r²SCAN+rVV10 in our DFT code relaxed it, after a search with a learned potential. It's the lowest structure found in which the adsorbate stays whole, but the search also met a lower product of a reaction. In that functional it lies at -1.06 eV from the clean slab and the free adsorbate.", "series": ["Core levels after adsorption of trimethylsilyl compounds, Me3SiX, on bare Ru(0001), changing the group X", "Core levels after adsorption of SiMe3(NHSiMe3) on the close-packed faces of bare metals, changing the metal", "Core levels after adsorption of SiMe3(NHSiMe3) on the metals, nitrides and oxides that meet in selective deposition, changing the surface", "Core levels after adsorption of SiMe3(NHSiMe3) on Ru(0001), changing how the surface is ended"], "slab": "The slab was cut from the bulk crystal, with 4 atomic layers. The lowest 2 are held at the bulk's places. Here its cell has 64 Ru, 2 Si, 6 C, 19 H and N in all, on 1.01 nm², which makes 0.99 of the added species per nm².", "definition": "A binding energy is the energy that takes one electron out of that atom's core shell, with the other electrons relaxed and the nuclei held, as in the main line of an X-ray photoelectron spectrum (XPS). It counts from the Fermi level. For a shift from a gas, the clean face's work function is added. A shift is this line less the other, so that a positive one is a higher binding energy. Its initial-state part is the change in the depth of the shell's Kohn–Sham level without a hole, and its final-state part is the rest, which is negative where the hole is better screened. Satellites, multiplets and vibrations are left out.", "method": "Plane-wave PAW DFT in VASP 6.6.1, in r²SCAN, RPBE and PBEsol, all on that one structure, with a cutoff of 450 eV, real-space projectors, Gaussian smearing of 0.15 eV, a shifted 3×3 mesh, and the Coulomb kernel cut off across the vacuum. The PAW files are Ru, Si_GW, C, H and N_GW. Each energy is the difference of two self-consistent total energies, with and without the hole (ΔSCF). The hole is spherical and has no spin, and the rest of the core is frozen. The runs have no spin. The electron goes to the Fermi level. Our own classical correction, for a charge and its mirror image with the calculated dipole, takes out the repulsion of the hole's periodic images. Charges are Bader's, from critic2, and count the hole's own. They're only a rough guide to a shift, since a hole makes its atom's basin swell, and the border between two atoms of one element moves easily. So a species' gain of Bader electrons overstates what the hole draws from the slab, most of all where its atom is bonded to the surface. A bond here is a distance within about 0.4 Å of the sum of two covalent radii.", "scale": "The calculation gives only differences, so each functional is made to match one measured line of each element, which no shift depends on: Si 2p3/2 at 107.1 eV in SiH4 gas (our estimate from the 107.3 eV that Ozaki et al., 2016 give for Si 2p, which we take for the doublet's centre); N 1s at 405.52 eV in NH3 gas (as given by Jana and Herbert, 2023); C 1s at 290.84 eV in CH4 gas (as given by Wang and Chong, 2025); Ru 3d5/2 at 280 eV from the Fermi level in ruthenium (as given by the X-Ray Data Booklet).", "known_errors": "Our lab check was on faces of metals, clean and with atoms or small molecules. r²SCAN missed 19 measured shifts of the substrate's own top atoms by 0.07 eV on average, or 20% of their mean size (RPBE by 0.06 eV and PBEsol by 0.06 eV), and by 0.1 at most, and had the right sign in 15 of the 15 of 0.2 eV or more. It missed 34 binding energies by 0.20 eV on average, or 0.05% (RPBE by 0.26 eV and PBEsol by 0.27 eV), and by 0.7 at most. In a change of those from one species or surface to another it missed by 0.29 eV, or 23% of the changes' mean size. That met our own marks. It had no case like this one, with such a species on this sort of substrate, so these values' errors may be larger. On the molecules by which we chose the PAW files, r²SCAN's shifts differed on average from those of all-electron PySCF, whose whole core relaxes, by 0.18 eV for Si (7%; 6 molecules; 0.11 eV in the final-state part alone), 0.04 eV for N (1%; 8 molecules; 0.02 eV in the final-state part alone), 0.05 eV for C (1%; 10 molecules; 0.03 eV in the final-state part alone) and 0.34 eV for Ru (5%; 3 molecules; 0.07 eV in the final-state part alone). In tests on Al, Cu or Ru, a line moved by 0.02 eV on average and 0.07 at most with the holes twice as far apart, at the same coverage (6 holes, in PBEsol); by 0.01 eV on average and 0.02 at most with a finer k-mesh (6 holes, in PBEsol); by 0.04 eV on average and 0.14 at most with a cutoff of 600 eV and exact projectors (6 holes, in r²SCAN). At the top of a tall species the holes' distance moved one by 0.11 eV. No thicker slab of a metal was tested. No shift of a surface species from a free molecule was checked against measurements, and such a one also has the error of the face's vacuum level. The lines are for this coverage, and include the field of the species in the other cells. In three PBEsol tests outside metals, a quarter of the coverage moved a line by 0.14 to 0.37 eV, or 14 to 27% of the species' change to the vacuum level. A line also depends on its structure: bonds 0.02 Å shorter moved one molecule's Hf 4f by 0.22 eV.", "substrate": {"about": "Its own lines are of a hole in a supercell of 96 atoms of the bulk crystal, at the slab's calculated lattice. The scales' crystals have lattices of their own, so even a pure metal's line can differ a little from the one that sets its scale.", "binding_energy_eV": {"Ru 3d5/2": {"r²SCAN": 279.99, "RPBE": 280.0, "PBEsol": 279.99}}, "clean_face's_work_function_eV": {"r²SCAN": 5.05, "RPBE": 4.87, "PBEsol": 5.17}, "work_function_with_the_species_in_r²SCAN_eV": 4.01}, "lines": [{"line": "Si 2p3/2", "atom": "Si1", "which_is": "Si in SiMe3(NHSiMe3), bonded to N and 3 C", "atoms_like_it_with_itself": 2, "bond_lengths_ang": {"N": [1.74], "C": [1.87, 1.87, 1.88]}, "height_over_the_clean_face's_outermost_heavy_atom_ang": 4.0, "binding_energy_eV": {"r²SCAN": 100.56, "RPBE": 100.52, "PBEsol": 100.41}, "shifts": [{"from": "free SiMe3(NHSiMe3)'s Si bonded to N and 3 C", "eV": {"r²SCAN": -0.29, "RPBE": -0.41, "PBEsol": -0.3}, "initial-state_part_in_r²SCAN_eV": 1.31, "final-state_part_in_r²SCAN_eV": -1.6}], "in_r²SCAN": {"bader_charge_without_and_with_the_hole_e": [2.87, 2.17], "species'_gain_of_bader_electrons_with_the_hole": 0.38, "correction_for_the_hole's_images_already_included_eV": -0.15}}, {"line": "N 1s", "atom": "N2", "which_is": "N in SiMe3(NHSiMe3), bonded to H and 2 Si", "atoms_like_it_with_itself": 1, "bond_lengths_ang": {"H": [1.02], "Si": [1.73, 1.74]}, "height_over_the_clean_face's_outermost_heavy_atom_ang": 3.4, "binding_energy_eV": {"r²SCAN": 397.43, "RPBE": 397.41, "PBEsol": 397.4}, "shifts": [{"from": "free SiMe3(NHSiMe3)'s N bonded to H and 2 Si", "eV": {"r²SCAN": -0.63, "RPBE": -0.75, "PBEsol": -0.62}, "initial-state_part_in_r²SCAN_eV": 1.33, "final-state_part_in_r²SCAN_eV": -1.96}], "in_r²SCAN": {"bader_charge_without_and_with_the_hole_e": [-1.97, -1.6], "species'_gain_of_bader_electrons_with_the_hole": 0.4, "correction_for_the_hole's_images_already_included_eV": -0.1}}, {"line": "C 1s", "atom": "C3", "which_is": "C in SiMe3(NHSiMe3), bonded to 3 H and Si", "atoms_like_it_with_itself": 6, "bond_lengths_ang": {"H": [1.09, 1.09, 1.09], "Si": [1.87]}, "height_over_the_clean_face's_outermost_heavy_atom_ang": 5.7, "doubt": "With a hole in every cell the work function is under 2 eV, so the species probably draws too many electrons. In one such test, putting the holes twice as far apart cut those by 30%, and the line by 0.11 eV. The hole draws much of an electron from the slab, although it lies over 4 Å above the surface. That state may be weak in a spectrum, whose main line would then lie higher.", "binding_energy_eV": {"r²SCAN": 284.64, "RPBE": 284.63, "PBEsol": 284.53}, "shifts": [{"from": "free SiMe3(NHSiMe3)'s C bonded to 3 H and Si", "eV": {"r²SCAN": 0.1, "RPBE": -0.05, "PBEsol": 0.06}, "initial-state_part_in_r²SCAN_eV": 1.14, "final-state_part_in_r²SCAN_eV": -1.04}], "in_r²SCAN": {"bader_charge_without_and_with_the_hole_e": [-0.68, -1.4], "species'_gain_of_bader_electrons_with_the_hole": 0.49, "range_of_the_like_atoms'_initial-state_shifts_from_this_one_eV": [-0.09, 0.52], "correction_for_the_hole's_images_already_included_eV": -0.27}}, {"line": "Ru 3d5/2", "atom": "Ru4", "which_is": "surface Ru bonded to H and 9 Ru", "atoms_like_it_with_itself": 2, "bond_lengths_ang": {"H": [2.03], "Ru": "2.60 to 2.73"}, "height_over_the_clean_face's_outermost_heavy_atom_ang": 0.0, "binding_energy_eV": {"r²SCAN": 279.69, "RPBE": 279.69, "PBEsol": 279.73}, "shifts": [{"from": "the substrate's own line", "eV": {"r²SCAN": -0.3, "RPBE": -0.3, "PBEsol": -0.26}, "initial-state_part_in_r²SCAN_eV": -0.26, "final-state_part_in_r²SCAN_eV": -0.04}], "in_r²SCAN": {"bader_charge_without_and_with_the_hole_e": [0.0, -0.27], "correction_for_the_hole's_images_already_included_eV": 0.0}}], "agreement_of_the_functionals": {"shifts_whose_sign_they_agree_on": 3, "shifts_whose_sign_they_disagree_on": 0, "other_shifts_within_0.1_eV_of_zero_in_one_or_more": 1, "their_mean_span": "0.11 eV, or 33% of the shifts' mean size"}, "clean_face's_top_atoms'_binding_energies_in_r²SCAN_eV": ["Ru bonded to 9 Ru, 0.0 Å deep: 279.65", "Ru bonded to 12 Ru, 2.0 Å deep: 280.16"], "structure": {"about": "In Å, with z along the outward normal. The atoms with lines are numbered, and the rest of the species and the slab's nearest atoms follow.", "cell_ang": [[10.788, 0.0, 0.0], [-5.394, 9.343, 0.0], [0.0, 0.0, 23.0]], "atoms": ["Si1 0.00 0.00 0.00", "N2 -1.52 0.61 -0.58", "C3 -0.12 -0.69 1.73", "Ru4 0.37 -1.34 -3.95", "H -0.90 -1.45 1.80", "H 0.82 -1.16 2.03", "H -0.35 0.09 2.46", "C 0.48 -1.39 -1.17", "H 0.91 -0.86 -2.05", "H -0.38 -2.02 -1.43", "H 1.28 -2.04 -0.80", "C 1.32 1.32 -0.06", "H 1.09 2.17 0.58", "H 1.43 1.70 -1.08", "H 2.29 0.92 0.25", "C -4.30 1.38 -0.09", "Si -2.52 1.91 -0.03", "C -2.02 2.41 1.70", "C -2.32 3.40 -1.16", "H -4.57 1.02 -1.09", "H -4.98 2.21 0.14", "H -4.51 0.57 0.62", "H -2.22 1.62 2.42", "H -0.96 2.68 1.77", "H -2.59 3.29 2.00", "H -2.73 4.34 -0.79", "H -2.95 3.11 -2.05", "H -1.27 3.55 -1.44", "H -1.96 0.02 -1.29", "Ru -2.32 3.35 -3.95", "Ru 0.37 -2.90 -6.03", "Ru -0.98 -0.55 -6.02", "Ru 1.72 -0.56 -6.03", "Ru 1.71 -3.67 -4.00", "Ru -0.99 1.00 -3.97", "Ru 3.09 -1.34 -3.99", "Ru -0.99 -3.69 -3.99", "Ru 1.73 1.03 -3.99", "Ru -2.35 -1.34 -3.99", "Ru 0.34 -6.00 -3.99", "Ru -3.69 0.97 -3.99", "Ru 0.39 3.34 -3.99", "Ru 4.42 -3.65 -3.99", "Ru 4.41 1.00 -3.98"]}, "run_times": ["the ground state of a slab in VASP, in PBEsol and then RPBE and then r²SCAN (92 atoms): 1,348 s on 16 vCPUs (AMD EPYC).", "a core hole of a slab in VASP, in PBEsol and then RPBE and then r²SCAN, 4 runs (92 atoms): 1,349 to 2,163 s each on 16 vCPUs (AMD EPYC, Intel Xeon)."]}